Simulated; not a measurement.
{"material": "Si₀.₅Ge₀.₅/Si₀.₉₀₆₂₅Ge₀.₀₉₃₇₅ on Si₀.₅Ge₀.₅(001)", "family": "junctions of silicon, germanium and tin", "design": {"substrate": "Si0.5Ge0.5", "face": "001", "first": "Si0.5Ge0.5", "second": "Si0.90625Ge0.09375"}, "junction": "Si₀.₅Ge₀.₅/Si₀.₉₀₆₂₅Ge₀.₀₉₃₇₅ on Si₀.₅Ge₀.₅(001)", "substrate": "Si0.5Ge0.5", "face": "001", "method": "VASP. Each layer is strained to the substrate's lattice and relaxed in r²SCAN+rVV10. Its band edges are HSE06's, plus the shift that spin–orbit coupling gives the valence edge in r²SCAN. A superlattice of the two, relaxed in r²SCAN, lines them up. An alloy's conduction edge is the centre of its lowest unfolded valley. Its valence edge comes from the centre of its cell's three top levels, split again by the standard three-band formula, with its parents' calculated splitting under this strain and the cell's own strength of spin–orbit coupling.", "check_against_measurements": {"summary": "Against 19 measured junctions on (001), the barrier for holes missed by 0.10 eV on average, which passed narrowly. Most were measured by only one laboratory each, 17 have pure silicon as one side, and only three differ in tin, by up to 10%. The four barriers for electrons all join silicon to alloys with at most 35% germanium, so those in germanium-rich or tin alloys are unchecked, as are junctions of germanium with its tin alloys, the (110) face and the gaps.", "properties": {"barrier for holes": {"bar": "met", "least_change_taken_as_resolved": "0.2 eV"}, "barrier for electrons": {"bar": "missed, with only four measured junctions against the six needed, though those were 0.05 eV off on average", "least_change_taken_as_resolved": "0.2 eV"}}}, "limits": "The atoms are at rest and the interfaces abrupt. Each layer is taken as coherent and uniform, whether or not it could be grown so. This method's gaps are mostly too small, by up to about 0.3 eV in cubic III–V compounds, 0.5 in cubic II–VI ones and 0.9 in ZnO, so it can close a narrow gap that is really open. Against the centre of the top levels in cells of 256 atoms, in r²SCAN without spin–orbit coupling, an alloy's valence edge was mostly within 0.04 eV, but up to 0.12 too low in alloys of very unlike anions, whose highest, partly localised level lay up to 0.18 above it. The small cell also mixes the valleys, so the conduction edge can lie 0.3 eV above the cell's lowest level, and is then uncertain by about 0.1.", "definition": "A barrier is the step in energy that a carrier meets in passing from the first layer into the second, as the mean of the superlattice's two interfaces. For electrons it is the second layer's conduction edge less the first's, and for holes the first layer's valence edge less the second's.", "barriers_eV": {"HSE06": {"electrons": -0.368, "holes": 0.165}, "HSE06 with spin–orbit coupling": {"electrons": -0.368, "holes": 0.219}}, "alignment_as_calculated": "of type II, with electrons in the second layer and holes in the first, whose edges lie 0.60 eV apart", "first_layer": {"material": "Si0.5Ge0.5", "cell": "one special quasirandom structure of 32 atoms", "unstrained_a_by_Vegards_law_A": 5.541, "mean_strain_in_plane_percent": 0.0, "strain_along_growth_axis_percent": -0.26, "mean_tensile_stress_in_plane_GPa": 0.2, "mean_bond_lengths_A": {"Ge–Ge": 2.439, "Si–Ge": 2.396, "Si–Si": 2.359}, "band_gap_eV": {"HSE06": 1.027, "HSE06 with spin–orbit coupling": 0.968}, "HSE06_valleys_above_conduction_edge_eV": {"Δ": [0.06, 0.06, 0.0], "X": [0.2, 0.2, 0.13], "L": [0.46, 0.46, 0.46, 0.46], "Γ": [1.49]}, "splitting_of_top_two_valence_bands_from_its_parents_under_this_strain_eV": 0.0, "small_cells_own_highest_level_above_the_valence_edge_eV": 0.003, "structure_before_relaxing": {"cell_A": [[7.836, 0.0, 0.0], [0.0, 7.836, 0.0], [0.0, 0.0, 11.082]], "symbols": ["Ge", "Si", "Ge", "Ge", "Ge", "Ge", "Si", "Ge", "Si", "Si", "Si", "Ge", "Si", "Ge", "Ge", "Ge", "Ge", "Si", "Si", "Si", "Ge", "Ge", "Ge", "Si", "Si", "Si", "Ge", "Si", "Si", "Ge", "Si", "Si"], "positions_A": [[0.0, 0.0, 0.693], [1.959, 0.0, 2.078], [1.959, 1.959, 3.463], [0.0, 1.959, 4.848], [0.0, 0.0, 6.234], [1.959, 0.0, 7.619], [1.959, 1.959, 9.004], [0.0, 1.959, 10.389], [0.0, 3.918, 0.693], [1.959, 3.918, 2.078], [1.959, 5.877, 3.463], [0.0, 5.877, 4.848], [0.0, 3.918, 6.234], [1.959, 3.918, 7.619], [1.959, 5.877, 9.004], [0.0, 5.877, 10.389], [3.918, 0.0, 0.693], [5.877, 0.0, 2.078], [5.877, 1.959, 3.463], [3.918, 1.959, 4.848], [3.918, 0.0, 6.234], [5.877, 0.0, 7.619], [5.877, 1.959, 9.004], [3.918, 1.959, 10.389], [3.918, 3.918, 0.693], [5.877, 3.918, 2.078], [5.877, 5.877, 3.463], [3.918, 5.877, 4.848], [3.918, 3.918, 6.234], [5.877, 3.918, 7.619], [5.877, 5.877, 9.004], [3.918, 5.877, 10.389]]}, "structure_after_relaxing": {"cell_A": [[7.836, 0.0, 0.0], [0.0, 7.836, 0.0], [0.0, 0.0, 11.053]], "symbols": ["Ge", "Si", "Ge", "Ge", "Ge", "Ge", "Si", "Ge", "Si", "Si", "Si", "Ge", "Si", "Ge", "Ge", "Ge", "Ge", "Si", "Si", "Si", "Ge", "Ge", "Ge", "Si", "Si", "Si", "Ge", "Si", "Si", "Ge", "Si", "Si"], "positions_A": [[0.0, -0.0, 0.748], [1.976, -0.028, 2.099], [1.989, 1.974, 3.428], [-0.031, 1.99, 4.814], [-0.0, 0.0, 6.221], [1.977, 0.031, 7.628], [1.989, 1.977, 9.006], [0.031, 1.989, 10.385], [0.0, 3.918, 0.743], [1.973, 3.946, 2.046], [1.99, 5.862, 3.428], [0.031, 5.846, 4.814], [-0.0, 3.918, 6.218], [1.974, 3.888, 7.569], [1.989, 5.86, 9.006], [-0.031, 5.847, 10.385], [3.918, 0.0, 0.689], [5.86, 0.028, 2.099], [5.847, 1.974, 3.428], [3.946, 1.989, 4.813], [3.918, -0.0, 6.162], [5.859, -0.031, 7.628], [5.848, 1.976, 9.006], [3.89, 1.989, 10.383], [3.918, 3.918, 0.689], [5.863, 3.89, 2.046], [5.847, 5.862, 3.428], [3.89, 5.847, 4.813], [3.918, 3.918, 6.164], [5.862, 3.948, 7.569], [5.847, 5.859, 9.006], [3.946, 5.847, 10.383]]}}, "second_layer": {"material": "Si0.90625Ge0.09375", "cell": "one special quasirandom structure of 32 atoms", "unstrained_a_by_Vegards_law_A": 5.452, "mean_strain_in_plane_percent": 1.63, "strain_along_growth_axis_percent": -1.33, "mean_tensile_stress_in_plane_GPa": 2.9, "mean_bond_lengths_A": {"Ge–Ge": 2.444, "Si–Ge": 2.402, "Si–Si": 2.37}, "band_gap_eV": {"HSE06": 0.824, "HSE06 with spin–orbit coupling": 0.819}, "HSE06_valleys_above_conduction_edge_eV": {"Δ": [0.27, 0.28, 0.0], "X": [0.38, 0.39, 0.15], "L": [1.01, 1.01, 1.02, 1.01], "Γ": [2.22]}, "splitting_of_top_two_valence_bands_from_its_parents_under_this_strain_eV": 0.187, "small_cells_own_highest_level_above_the_valence_edge_eV": 0.002, "structure_before_relaxing": {"cell_A": [[7.836, 0.0, 0.0], [0.0, 7.836, 0.0], [0.0, 0.0, 10.739]], "symbols": ["Si", "Si", "Si", "Si", "Si", "Si", "Si", "Si", "Si", "Si", "Si", "Si", "Si", "Si", "Si", "Si", "Si", "Si", "Si", "Si", "Si", "Si", "Ge", "Si", "Si", "Si", "Si", "Si", "Si", "Ge", "Si", "Ge"], "positions_A": [[0.0, 0.0, 0.671], [1.959, 0.0, 2.014], [1.959, 1.959, 3.356], [0.0, 1.959, 4.698], [0.0, 0.0, 6.041], [1.959, 0.0, 7.383], [1.959, 1.959, 8.726], [0.0, 1.959, 10.068], [0.0, 3.918, 0.671], [1.959, 3.918, 2.014], [1.959, 5.877, 3.356], [0.0, 5.877, 4.698], [0.0, 3.918, 6.041], [1.959, 3.918, 7.383], [1.959, 5.877, 8.726], [0.0, 5.877, 10.068], [3.918, 0.0, 0.671], [5.877, 0.0, 2.014], [5.877, 1.959, 3.356], [3.918, 1.959, 4.698], [3.918, 0.0, 6.041], [5.877, 0.0, 7.383], [5.877, 1.959, 8.726], [3.918, 1.959, 10.068], [3.918, 3.918, 0.671], [5.877, 3.918, 2.014], [5.877, 5.877, 3.356], [3.918, 5.877, 4.698], [3.918, 3.918, 6.041], [5.877, 3.918, 7.383], [5.877, 5.877, 8.726], [3.918, 5.877, 10.068]]}, "structure_after_relaxing": {"cell_A": [[7.836, 0.0, 0.0], [0.0, 7.836, 0.0], [0.0, 0.0, 10.759]], "symbols": ["Si", "Si", "Si", "Si", "Si", "Si", "Si", "Si", "Si", "Si", "Si", "Si", "Si", "Si", "Si", "Si", "Si", "Si", "Si", "Si", "Si", "Si", "Ge", "Si", "Si", "Si", "Si", "Si", "Si", "Ge", "Si", "Ge"], "positions_A": [[0.007, -0.002, 0.682], [1.956, 0.0, 2.028], [1.956, 1.955, 3.363], [0.004, 1.955, 4.702], [0.004, -0.001, 6.042], [1.955, 0.003, 7.393], [1.958, 1.958, 8.743], [0.028, 1.956, 10.112], [0.004, 3.921, 0.676], [1.956, 3.918, 2.027], [1.959, 5.88, 3.356], [0.008, 5.88, 4.696], [0.029, 3.918, 6.021], [1.955, 3.915, 7.392], [1.935, 5.878, 8.721], [0.004, 5.882, 10.09], [3.911, 0.021, 0.703], [5.88, 0.004, 2.023], [5.88, 1.959, 3.368], [3.914, 1.955, 4.703], [3.914, -0.005, 6.048], [5.881, -0.021, 7.373], [5.877, 1.933, 8.764], [3.889, 1.956, 10.113], [3.914, 3.898, 0.697], [5.88, 3.914, 2.022], [5.877, 5.877, 3.361], [3.911, 5.88, 4.697], [3.89, 3.922, 6.027], [5.881, 3.941, 7.37], [5.902, 5.902, 8.741], [3.914, 5.882, 10.091]]}}, "superlattice_before_relaxing": {"cell_A": [[7.836, 0.0, 0.0], [0.0, 7.836, 0.0], [0.0, 0.0, 32.718]], "symbols": ["Ge", "Si", "Ge", "Ge", "Ge", "Ge", "Si", "Ge", "Si", "Si", "Si", "Ge", "Si", "Ge", "Ge", "Ge", "Ge", "Si", "Si", "Si", "Ge", "Ge", "Ge", "Si", "Si", "Si", "Ge", "Si", "Si", "Ge", "Si", "Si", "Ge", "Si", "Ge", "Ge", "Si", "Si", "Si", "Ge", "Ge", "Si", "Si", "Si", "Si", "Si", "Ge", "Si", "Si", "Si", "Si", "Si", "Si", "Si", "Si", "Si", "Si", "Si", "Si", "Si", "Si", "Si", "Si", "Si", "Si", "Si", "Si", "Si", "Si", "Si", "Ge", "Si", "Si", "Si", "Si", "Si", "Si", "Ge", "Si", "Ge", "Si", "Si", "Si", "Si", "Si", "Si", "Si", "Si", "Si", "Si", "Si", "Si", "Si", "Si", "Si", "Si"], "positions_A": [[0.0, 7.836, 0.748], [1.976, 7.808, 2.099], [1.989, 1.974, 3.428], [7.806, 1.99, 4.814], [7.836, 0.0, 6.221], [1.977, 0.031, 7.628], [1.989, 1.977, 9.006], [0.031, 1.989, 10.385], [0.0, 3.918, 0.743], [1.973, 3.946, 2.046], [1.99, 5.862, 3.428], [0.031, 5.846, 4.814], [0.0, 3.918, 6.218], [1.974, 3.888, 7.569], [1.989, 5.86, 9.006], [7.805, 5.847, 10.385], [3.918, 0.0, 0.689], [5.86, 0.028, 2.099], [5.847, 1.974, 3.428], [3.946, 1.989, 4.813], [3.918, 0.0, 6.162], [5.859, 7.806, 7.628], [5.848, 1.976, 9.006], [3.89, 1.989, 10.383], [3.918, 3.918, 0.689], [5.863, 3.89, 2.046], [5.847, 5.862, 3.428], [3.89, 5.847, 4.813], [3.918, 3.918, 6.164], [5.862, 3.948, 7.569], [5.847, 5.859, 9.006], [3.946, 5.847, 10.383], [0.0, 7.836, 11.801], [1.976, 7.808, 13.152], [1.989, 1.974, 14.48], [7.806, 1.99, 15.867], [0.0, 3.918, 11.795], [1.973, 3.946, 13.099], [1.99, 5.862, 14.481], [0.031, 5.846, 15.867], [3.918, 0.0, 11.742], [5.86, 0.028, 13.152], [5.847, 1.974, 14.481], [3.946, 1.989, 15.866], [3.918, 3.918, 11.742], [5.863, 3.89, 13.099], [5.847, 5.862, 14.48], [3.89, 5.847, 15.866], [0.007, 7.834, 17.261], [1.956, 0.0, 18.607], [1.956, 1.955, 19.942], [0.004, 1.955, 21.282], [0.004, 7.835, 22.621], [1.955, 0.003, 23.972], [1.958, 1.958, 25.322], [0.028, 1.956, 26.691], [0.004, 3.921, 17.255], [1.956, 3.918, 18.606], [1.959, 5.88, 19.935], [0.008, 5.88, 21.275], [0.029, 3.918, 22.6], [1.955, 3.915, 23.971], [1.935, 5.878, 25.3], [0.004, 5.882, 26.669], [3.911, 0.021, 17.282], [5.88, 0.004, 18.602], [5.88, 1.959, 19.947], [3.914, 1.955, 21.282], [3.914, 7.832, 22.627], [5.881, 7.815, 23.952], [5.877, 1.933, 25.343], [3.889, 1.956, 26.692], [3.914, 3.898, 17.276], [5.88, 3.914, 18.601], [5.877, 5.877, 19.94], [3.911, 5.88, 21.276], [3.89, 3.922, 22.606], [5.881, 3.941, 23.949], [5.902, 5.902, 25.32], [3.914, 5.882, 26.67], [0.007, 7.834, 28.02], [1.956, 0.0, 29.366], [1.956, 1.955, 30.701], [0.004, 1.955, 32.041], [0.004, 3.921, 28.014], [1.956, 3.918, 29.365], [1.959, 5.88, 30.694], [0.008, 5.88, 32.034], [3.911, 0.021, 28.041], [5.88, 0.004, 29.361], [5.88, 1.959, 30.706], [3.914, 1.955, 32.042], [3.914, 3.898, 28.035], [5.88, 3.914, 29.36], [5.877, 5.877, 30.7], [3.911, 5.88, 32.035]]}, "superlattice_after_relaxing": {"cell_A": [[7.836, 0.0, 0.0], [0.0, 7.836, 0.0], [0.0, 0.0, 32.718]], "symbols": ["Ge", "Si", "Ge", "Ge", "Ge", "Ge", "Si", "Ge", "Si", "Si", "Si", "Ge", "Si", "Ge", "Ge", "Ge", "Ge", "Si", "Si", "Si", "Ge", "Ge", "Ge", "Si", "Si", "Si", "Ge", "Si", "Si", "Ge", "Si", "Si", "Ge", "Si", "Ge", "Ge", "Si", "Si", "Si", "Ge", "Ge", "Si", "Si", "Si", "Si", "Si", "Ge", "Si", "Si", "Si", "Si", "Si", "Si", "Si", "Si", "Si", "Si", "Si", "Si", "Si", "Si", "Si", "Si", "Si", "Si", "Si", "Si", "Si", "Si", "Si", "Ge", "Si", "Si", "Si", "Si", "Si", "Si", "Ge", "Si", "Ge", "Si", "Si", "Si", "Si", "Si", "Si", "Si", "Si", "Si", "Si", "Si", "Si", "Si", "Si", "Si", "Si"], "positions_A": [[-0.002, 7.835, 0.711], [1.968, 7.814, 2.084], [1.984, 1.975, 3.417], [7.803, 1.991, 4.809], [7.836, 0.0, 6.219], [1.977, 0.032, 7.631], [1.99, 1.979, 9.013], [0.032, 1.992, 10.397], [-0.002, 3.92, 0.697], [1.967, 3.941, 2.024], [1.986, 5.861, 3.408], [0.034, 5.846, 4.809], [0.0, 3.918, 6.214], [1.975, 3.886, 7.568], [1.989, 5.858, 9.012], [7.805, 5.844, 10.396], [3.92, 0.001, 0.689], [5.868, 0.022, 2.086], [5.851, 1.975, 3.409], [3.948, 1.99, 4.797], [3.918, 0.0, 6.155], [5.859, 7.805, 7.63], [5.847, 1.978, 9.012], [3.89, 1.992, 10.394], [3.92, 3.918, 0.677], [5.869, 3.896, 2.028], [5.851, 5.861, 3.42], [3.888, 5.847, 4.798], [3.918, 3.918, 6.155], [5.861, 3.949, 7.568], [5.846, 5.857, 9.013], [3.946, 5.844, 10.394], [0.0, 7.836, 11.811], [1.978, 7.806, 13.162], [1.991, 1.966, 14.498], [7.809, 1.964, 15.889], [0.0, 3.918, 11.817], [1.975, 3.948, 13.126], [1.992, 5.869, 14.508], [0.023, 5.872, 15.89], [3.918, -0.0, 11.749], [5.858, 0.03, 13.161], [5.845, 1.967, 14.504], [3.942, 1.965, 15.897], [3.918, 3.918, 11.762], [5.861, 3.888, 13.123], [5.845, 5.869, 14.495], [3.898, 5.871, 15.897], [-0.003, 7.837, 17.266], [1.967, 0.007, 18.576], [1.966, 1.951, 19.93], [0.003, 1.953, 21.261], [0.005, 7.837, 22.61], [1.954, 0.004, 23.967], [1.958, 1.957, 25.321], [0.03, 1.953, 26.694], [-0.001, 3.917, 17.279], [1.967, 3.911, 18.593], [1.964, 5.884, 19.913], [0.012, 5.882, 21.262], [0.03, 3.916, 22.588], [1.954, 3.914, 23.968], [1.933, 5.879, 25.298], [0.005, 5.884, 26.67], [3.922, -0.0, 17.228], [5.869, -0.006, 18.592], [5.87, 1.958, 19.932], [3.915, 1.953, 21.281], [3.913, 7.831, 22.625], [5.883, 7.815, 23.946], [5.878, 1.931, 25.344], [3.887, 1.953, 26.696], [3.92, 3.918, 17.241], [5.869, 3.923, 18.599], [5.872, 5.878, 19.943], [3.906, 5.882, 21.272], [3.888, 3.922, 22.603], [5.883, 3.941, 23.945], [5.903, 5.904, 25.319], [3.913, 5.885, 26.672], [0.011, 7.833, 28.03], [1.953, -0.003, 29.392], [1.951, 1.969, 30.711], [0.004, 1.984, 32.059], [0.005, 3.922, 28.011], [1.953, 3.922, 29.365], [1.956, 5.868, 30.721], [-0.009, 5.853, 32.051], [3.907, 0.021, 28.055], [5.883, 0.007, 29.371], [5.886, 1.967, 30.714], [3.914, 1.984, 32.036], [3.913, 3.898, 28.036], [5.883, 3.912, 29.355], [5.88, 5.87, 30.696], [3.927, 5.853, 32.039]]}, "run_times": ["r²SCAN+rVV10 relaxation of a strained layer in VASP, 2 runs (32 atoms): 660 to 937 s each on 16 vCPUs (AMD EPYC).", "r²SCAN and HSE06 levels of a strained layer in VASP, 2 runs (32 atoms): 429 to 923 s each on 16 vCPUs (AMD EPYC).", "r²SCAN levels of a strained layer, without and with spin–orbit coupling, in VASP, 2 runs (32 atoms): 216 to 814 s each on 16 vCPUs (AMD EPYC).", "r²SCAN relaxation of the superlattice in VASP (96 atoms): 396 s on 60 vCPUs (Intel Xeon)."]}